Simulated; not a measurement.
{"fragment": "H2O2", "formula": "H2O2", "face": "Pt(111)", "about": "Part of a network of reactions for the thermal atomic layer deposition of Pt on itself. The slab was cut from the crystal at rev-vdW-DF2's lattice (a = 3.954 Å), and is 6.8 Å thick, with its lowest 50% of atoms held. In rev-vdW-DF2's tests of this slab with Cl, CO and an adatom, a finer k-mesh than the energies' moved an energy of adsorption by up to 0.02 eV (1.5%), a wider cell (where the site was the same) by 0.03 eV (1.7%), and more held layers by 0.04 eV (2.7%), where the percentages are of those energies' mean size.", "method": "Plane-wave PAW DFT. rev-vdW-DF2 made the structures and vibrations, from starts that learned potentials proposed, and r²SCAN+rVV10, optB88-vdW and RPBE are single points on those structures. optB88-vdW is close kin to rev-vdW-DF2, so their agreement shows little, and RPBE has no dispersion, so it binds large fragments too weakly. A star marks what is adsorbed. Each fragment is alone in its cell on a clean face, where a film that grows is crowded and rough. Energies are electronic, with no zero-point energy unless they say so. The slab is Pt76, with its lowest 38 atoms held, in a cell of 1.29 nm² by 22.5 Å, with a dipole correction. Its k-mesh is 2×2 shifted for structures and 3×3 shifted for energies, which are extrapolated from a Gaussian smearing of 0.2 eV. Each energy had a search for lower electronic states. rev-vdW-DF2's also tested for a magnet, and the other methods have spin only where it found one. Free molecules and solids were relaxed in rev-vdW-DF2 too, in cells and meshes of their own, and each method has one cutoff for them and the slab. Atoms count as bonded within 1.22 times the sum of their covalent radii plus 0.1 Å, and hollows of different stacking aren't told apart. Wavenumbers are with the slab held still, so by the reduced mass the stretch of a bond to one of its atoms is too low, by up to about half where that atom is much the lighter.", "search": "The learned potential PET-MAD relaxed 40 starts, which were made by docking it at random sites. It then tried 16 changes to the lowest. Another learned potential relaxed 96 more starts. DFT relaxed 5 of the proposed structures.", "known_errors": ["Against 9 binding energies of H, O and small molecules on Ru, Rh and Ir, derived from measurements, the mean absolute error was 0.33 eV (29% of the mean size) in rev-vdW-DF2, 0.49 (43%) in r²SCAN+rVV10, 0.33 (29%) in optB88-vdW and 0.29 (25%) in RPBE. In rev-vdW-DF2, all of them were too strong. RPBE's error is mostly that of NH₃ and two alkanes, which it binds too weakly or not at all. In rev-vdW-DF2, 7 differences between them of over 0.2 eV (0.61 on average) were 25% off, and 100% had the right sign. So rev-vdW-DF2 missed our pass mark (0.2 eV and 25%, with differences under 50% off and 85% right in sign). Trends between faces are barely tested. No measured case had a halogen, a precursor or a large ligand, or was on Mo or a compound.", "A random 75 early fragments were searched again, about three times as hard and from another seed. In rev-vdW-DF2 that found a state over 0.1 eV lower (3% of a mean formation energy) in 6 of them, by at most 0.8 eV. The larger ones among them had had about 50 to 65 starts on PET-MAD, where later ones have 112."], "first_starts_that_became_something_else_on_PET-MAD": {"2 OH*": 1}, "adsorption_energy_eV": {"reaction": "H2O2(g) → H2O2*", "rev-vdW-DF2": -0.5, "r²SCAN+rVV10": -0.66, "optB88-vdW": -0.52, "RPBE": 0.05, "range": "0.71 eV, 164% of their mean size (0.16 eV without RPBE)", "signs": "differ, but only by RPBE's"}, "formation_energy_eV": {"reaction": "2 H2O(g) → H2O2* + H2(g)", "rev-vdW-DF2": 2.94, "r²SCAN+rVV10": 2.97, "optB88-vdW": 2.88, "RPBE": 3.54, "range": "0.66 eV, 21% of their mean size (0.09 eV without RPBE)", "signs": "agree"}, "desorption": {"about": "Whole, by detailed balance with an ideal gas, assuming that every collision sticks with no barrier, on 15 sites a nm². It may react sooner. The adsorbate's atoms vibrate harmonically on a rigid slab, with imaginary modes and those under 50 cm⁻¹ raised to that, which understates the entropy of what is loosely bound.", "°C": [200, 300, 400], "rev-vdW-DF2_zero_point_change_on_adsorbing_eV": 0.02, "free_energy_of_adsorption_at_10_Pa_eV": {"rev-vdW-DF2": [0.61, 0.83, 1.05], "r²SCAN+rVV10": [0.45, 0.67, 0.89], "optB88-vdW": [0.59, 0.81, 1.03]}, "log10_rate_constant_per_s": {"rev-vdW-DF2": [10.6, 11.4, 11.9], "r²SCAN+rVV10": [8.9, 10.0, 10.7], "optB88-vdW": [10.4, 11.2, 11.7], "range": [1.7, 1.4, 1.2]}, "unbound_at_this_structure_or_too_weakly_bound_for_a_rate_in": ["RPBE"]}, "in_rev-vdW-DF2": {"bonded": "O to 1 Pt", "bonds_to_the_slab_Å": {"O3–Pt(s)": [2.32]}, "own_bonds_Å": {"O1–H2": 1.0, "O1–O3": 1.47, "O3–H4": 0.98}, "bader_charge_e": 0.04, "bader_charges_e": {"O1": -0.51, "H2": 0.53, "O3": -0.54, "H4": 0.57}, "work_function_eV": {"clean": 5.95, "with_it": 5.92}, "d_band_centre_of_the_bonded_atoms_when_clean_eV": -2.18, "largest_move_of_a_slab_atom_Å": 0.04, "wavenumbers_cm-1": "32 69 81 139 242 284 555 810 1254 1367 3191 3490", "structure_Å": "O1 0.00 0.00 3.01; H2 -0.55 0.28 2.22; O3 1.02 -0.83 2.35; H4 0.66 -1.73 2.49; Pt(s) 1.08 -0.72 0.03"}, "doubts": ["Some of these results are doubtful; see the notes after them."], "notes_on_the_results": {"doubts": ["In DFT 1 of its 5 starts didn't stay whole, and the lowest of those became 2 OH*, so this minimum may be a high and short-lived one, whose energy is no guide to how strongly the face binds it."]}, "run_times": ["a search for a fragment's poses with the learned potential PET-MAD (80 atoms): 197 s on 16 vCPUs (AMD EPYC).", "relaxations with a learned potential, and not DFT (80 atoms): 18 s on one shared H100.", "rev-vdW-DF2 relaxation of a slab, 6 runs (76 to 80 atoms): 85 to 639 s each on 16 vCPUs (AMD EPYC, Intel Xeon).", "rev-vdW-DF2 single point on a slab, with a search for lower electronic states, 3 runs (76 to 80 atoms): 46 to 852 s each on 16 vCPUs (AMD EPYC, Intel Xeon).", "r²SCAN+rVV10 single point on a slab, with a search for lower electronic states, 2 runs (76 to 80 atoms): 198 to 208 s each on 16 vCPUs (AMD EPYC).", "optB88-vdW single point on a slab, with a search for lower electronic states, 2 runs (76 to 80 atoms): 71 to 118 s each on 16 vCPUs (AMD EPYC, Intel Xeon).", "RPBE single point on a slab, with a search for lower electronic states, 2 runs (76 to 80 atoms): 78 to 146 s each on 16 vCPUs (AMD EPYC, Intel Xeon).", "rev-vdW-DF2 force constants of an adsorbate by finite differences in the DFT code (80 atoms): 1,589 s on 16 vCPUs (Intel Xeon)."]}